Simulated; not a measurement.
{"step": "SiCl2CH2CHCH2* → SiClCH2CHCH2* + Cl*", "face": "PtSi(011)", "about": "Part of a network of reactions for the thermal atomic layer deposition of PtSi on itself. The slab was cut from the crystal at rev-vdW-DF2's lattice (a = 5.657, b = 3.626, c = 5.967 Å), and is 8.2 Å thick, with its lowest 50% of atoms held and Si outermost. In rev-vdW-DF2 it had the lowest surface energy of 37 endings of 9 low-index faces that aren't polar, each in its smallest cell, at chemical potentials midway between those of the film's equilibria with its two neighbouring solids. In rev-vdW-DF2's tests of this slab with Cl, CO and an adatom, a finer k-mesh than the energies' moved an energy of adsorption by up to 0.02 eV (1.4%), and more held layers by 0.11 eV (9.7%), where the percentages are of those energies' mean size.", "method": "Plane-wave PAW DFT in our DFT code. rev-vdW-DF2 made the structures and vibrations, from starts that learned potentials proposed, and r²SCAN+rVV10, optB88-vdW and RPBE are single points on those structures. optB88-vdW is close kin to rev-vdW-DF2, so their agreement shows little, and RPBE has no dispersion, so it binds large fragments too weakly. A star marks what is adsorbed. Each fragment is alone in its cell on a clean face, where a film that grows is crowded and rough. Energies are electronic, with no zero-point energy unless they say so. The slab is Pt48Si48, with its lowest 48 atoms held, in a cell of 1.58 nm² by 25 Å, with a dipole correction. Its k-mesh is 2×2 shifted for structures and 2×2 shifted for energies, which are extrapolated from a Gaussian smearing of 0.2 eV. Each energy had a search for lower electronic states. rev-vdW-DF2's also tested for a magnet, and the other methods have spin only where it found one. Wavenumbers are with the slab held still, so by the reduced mass the stretch of a bond to one of its atoms is too low, by up to about half where that atom is much the lighter. Reactants and products are each at their lowest found, and apart, from runs that aren't among those timed here. Atoms count as bonded within 1.22 times the sum of their covalent radii plus 0.1 Å, and hollows of different stacking aren't told apart.", "search": "The learned potential PET-MAD began 18 scans and 40 guesses with the bonds half made, and refined the lowest, which it also tried at 24 other places. Another learned potential climbed from 32 copies of the lowest tops. DFT tried 3 of the lowest paths, and a lower one may exist. Moves between sites and conformers are taken to be faster than the step. One calculator jumped between all these structures, which is the likely cause of any warning on its trajectory's energy.", "known_errors": ["Against 15 barriers of small molecules on Ru, Rh, Ir and NiAl, derived from measurements (three are those of functionals that match molecular beams, one of them RPBE), the mean absolute error was 0.41 eV (46% of the mean size) in rev-vdW-DF2, 0.50 (55%) in r²SCAN+rVV10, 0.35 (39%) in optB88-vdW and 0.16 (18%) in RPBE. On average rev-vdW-DF2 put the 7 from the gas 0.56 eV (77%) too low, the 5 splittings on the surface 0.29 eV (31%) too low and the 3 recombinations 0.28 eV (22%) too high. In rev-vdW-DF2, 29 differences between them of over 0.2 eV (0.87 on average) were 58% off, and 86% had the right sign. So rev-vdW-DF2 missed our pass mark (0.2 eV and 25%, with differences under 50% off and 85% right in sign). RPBE met it. Trends between faces are barely tested. No measured case had a halogen, a precursor or a large ligand, or was on Mo or a silicide.", "A random 162 steps were searched again on PET-MAD alone, about three times as hard and from another seed. In rev-vdW-DF2 its top was over 0.1 eV lower (about 14% of a typical barrier) in 24, and that much higher in 11. Only 10 of the lower ones were converged saddles that lead to the products, and those were at most 0.5 eV lower.", "As a test of the program alone, VASP made r²SCAN+rVV10 single points on the same structures for 1099 steps of smaller fragments without spin. Its barriers differed from our DFT code's by a mean 0.004 eV (0.6% of their mean size), and by at most 0.03."], "outcome": "The top is a saddle that was converged on DFT's forces, with a negative curvature along its mode. DFT relaxations from its two sides gave the structures before and after it. Those could stop at 0.05 eV/Å, so either may be a shelf and no true minimum.", "top_above_the_reactants_eV": {"rev-vdW-DF2": 0.11, "r²SCAN+rVV10": 0.08, "optB88-vdW": 0.11, "RPBE": 0.05, "range": "0.06 eV, of values near zero (0.03 eV without RPBE)"}, "reaction_energy_eV": {"rev-vdW-DF2": -0.49, "r²SCAN+rVV10": -0.59, "optB88-vdW": -0.5, "RPBE": -0.62, "range": "0.13 eV, 24% of their mean size (0.10 eV without RPBE)", "signs": "agree"}, "rates": {"about": "By transition-state theory, at kT/h over the highest in free energy of the top and the two sides, with no tunnelling, diffusion or count of equivalent paths. Where two fragments meet, a constant is per site, and is to be multiplied by both coverages. The adsorbate's atoms vibrate harmonically on a rigid slab, with imaginary modes and those under 50 cm⁻¹ raised to that, which understates the entropy of what is loosely bound.", "°C": [200, 300, 400], "forward": {"rev-vdW-DF2_zero_point_change_to_the_top_eV": -0.02, "rev-vdW-DF2_prefactor_over_the_top_at_300_°C_per_s": "5.8e+12", "log10_rate_constant_per_s": {"rev-vdW-DF2": [11.7, 11.9, 12.1], "r²SCAN+rVV10": [12.1, 12.2, 12.3], "optB88-vdW": [11.7, 11.9, 12.1], "RPBE": [12.4, 12.5, 12.5], "range": [0.7, 0.6, 0.4], "range_without_RPBE": [0.4, 0.3, 0.2]}}, "backward": {"rev-vdW-DF2_zero_point_change_to_the_top_eV": -0.02, "rev-vdW-DF2_prefactor_over_the_top_at_300_°C_per_s": "4.4e+12", "log10_rate_constant_per_s": {"rev-vdW-DF2": [6.4, 7.5, 8.3], "r²SCAN+rVV10": [5.7, 6.9, 7.8], "optB88-vdW": [6.3, 7.4, 8.2], "RPBE": [5.6, 6.9, 7.7], "range": [0.8, 0.6, 0.6], "range_without_RPBE": [0.7, 0.6, 0.5]}}}, "in_rev-vdW-DF2": {"apart": {"SiCl2CH2CHCH2*": "C to 1 Si (×2); Si to 1 Pt; Cl to 1 Si", "SiClCH2CHCH2*": "C to 1 Si (×2); Si to 1 Pt and 1 Si", "Cl*": "Cl to 1 Si"}, "along_the_path": {"before": {"eV_against_the_top_on_the_structures_mesh": -0.09, "parting_Si9–Cl10_Å": 2.36, "bonded": "C to 1 Si (×2); Si to 1 Pt; Cl to 1 Si"}, "top": {"eV_against_the_top_on_the_structures_mesh": 0.0, "parting_Si9–Cl10_Å": 2.99, "bonded": "C to 1 Si (×2); Si to 1 Pt; Cl to 1 Si"}, "after": {"eV_against_the_top_on_the_structures_mesh": -0.56, "parting_Si9–Cl10_Å": 3.96, "bonded": "C to 1 Si (×2); Si to 1 Pt and 1 Si; Cl to 1 Si"}}, "at_the_top": {"bonds_to_the_slab_Å": {"C1–Si(s)": [1.94], "C4–Si(s)": [1.97], "Si9–Pt(s)": [2.32], "Cl10–Si(s)": [2.14]}, "own_bonds_Å": {"C1–C4": 1.57, "C4–C6": 1.54, "C6–Si9": 1.9, "Si9–Cl11": 2.06}, "bader_charge_e": -1.25, "bader_charges_e": {"C1": -0.62, "C4": -0.55, "C6": -0.69, "Si9": 1.91, "Cl10": -0.72, "Cl11": -0.73}, "work_function_eV": {"clean": 5.07, "with_it": 4.56}, "d_band_centre_of_the_bonded_atoms_when_clean_eV": -3.52, "largest_move_of_a_slab_atom_Å": 0.25, "wavenumbers_cm-1": "72i 58 77 87 109 129 156 187 259 297 324 386 489 552 592 606 697 706 846 977 1029 1059 1092 1154 1170 1247 1365 1381 2915 2926 2943 2974 2981", "structure_Å": "C1 0.00 0.00 1.68; H2 0.06 -0.75 2.49; H3 -0.91 0.60 1.87; C4 1.26 0.94 1.74; H5 2.08 0.37 2.21; C6 0.99 2.21 2.56; H7 1.90 2.53 3.10; H8 0.21 2.07 3.33; Si9 0.58 3.72 1.49; Cl10 3.13 5.17 2.11; Cl11 -0.33 5.12 2.71; Si(s) -0.28 -0.87 -0.03; Si(s) 1.92 1.40 -0.06; Pt(s) 1.28 3.73 -0.72; Si(s) 3.31 4.96 -0.01"}}, "run_times": ["a search for a fragment's poses with the learned potential PET-MAD (107 atoms): 1,170 s on 16 vCPUs (Intel Xeon).", "a search for a step's saddles with the learned potential PET-MAD (107 atoms): 1,354 s on 16 vCPUs (Intel Xeon).", "rev-vdW-DF2 search for a saddle and its ends in our DFT code, with the learned potential PET-MAD choosing the steps, 2 runs (107 atoms): 492 to 1,023 s each on 16 vCPUs (AMD EPYC, Intel Xeon).", "rev-vdW-DF2 relaxation of a slab in our DFT code (96 atoms): 43 s on 16 vCPUs (AMD EPYC).", "rev-vdW-DF2 single point on a slab in our DFT code, with a search for lower electronic states, 3 runs (96 to 107 atoms): 25 to 295 s each on 16 vCPUs (AMD EPYC).", "r²SCAN+rVV10 single point on a slab in our DFT code, with a search for lower electronic states, 2 runs (96 to 107 atoms): 137 to 177 s each on 16 vCPUs (AMD EPYC).", "optB88-vdW single point on a slab in our DFT code, with a search for lower electronic states, 2 runs (96 to 107 atoms): 42 to 91 s each on 16 vCPUs (AMD EPYC).", "RPBE single point on a slab in our DFT code, with a search for lower electronic states, 2 runs (96 to 107 atoms): 25 to 45 s each on 16 vCPUs (AMD EPYC).", "searches for saddles and their ends with a learned potential, and not DFT (107 atoms): 19 s on one shared H100.", "rev-vdW-DF2 force constants of an adsorbate by finite differences in our DFT code, 2 runs (107 atoms): 596 to 1,377 s each on 16 vCPUs (AMD EPYC, Intel Xeon)."]}